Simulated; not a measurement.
{"series": "Core levels after adsorption of benzaldehyde on amorphous SiO₂", "what_changes": "how the surface is ended", "about": "These values are gathered from the members' own records, and the series may have further members that aren't given here. A pair of members is compared in the methods that have both. The methods disagree on it if two put it in opposite orders, each by more than any stated margin, and it's otherwise too close to tell if one is within that margin. Signs are counted likewise. A percentage is null where the mean size is within the margin. Agreement between methods doesn't show that they're right.", "quantities": [{"quantity": "O 1s binding energy from the clean face's vacuum level, in eV", "methods_and_checks": ["Plane-wave PAW DFT in VASP 6.6.1, as the difference of total energies with and without a core hole, corrected on a surface for the hole's periodic images. Each functional takes the same structure, which r²SCAN+rVV10 in our DFT code relaxed, mostly from a learned potential's proposal. Each element's binding energies are tied to one measured line, so the functionals' agreement on their size shows little, and it's their changes between members that test them. The runs have a frozen core, and on our test molecules r²SCAN's 2p shifts of Al, Si, P and S were on average 6 to 7% larger than all-electron PySCF's, by up to 0.6 eV, and some metals' were off by as large a share or more. A small shift whose initial- and final-state parts nearly cancel can be off by a larger one. A member with unlike atoms of an element gives the sort that its note names. Unless the quantity names an element, that atom can be of another element from one member to the next, as the one that binds comes first. Outside metals each face has its own zero, its vacuum level, so a change of binding energy between faces includes that of their potentials, and spectra wouldn't show it as it stands. Members can differ in their site and coverage, and their own records have the known errors."], "members": [{"member": "amorphous SiO₂ with 4.1 Si–CH₃ per nm²", "note": "1s of O in benzaldehyde (which has no bond to the surface), bonded to C; its sort is unchecked against measurements", "r²SCAN": 536.3, "HSE06": 536.26, "PBEsol": 536.34}, {"member": "amorphous SiO₂ with 4.1 OH per nm²", "note": "1s of O in benzaldehyde (which has no bond to the surface), bonded to C; its sort is unchecked against measurements", "r²SCAN": 538.03, "HSE06": 537.99, "PBEsol": 538.09}, {"member": "dried amorphous SiO₂, with strained, exposed Si and 1.4 free OH per nm²", "note": "1s of O in benzaldehyde, bonded to C, and to Si of the surface; its sort is unchecked against measurements", "r²SCAN": 539.35, "HSE06": 539.36, "PBEsol": 539.36}], "agreement": {"margin": 0.1, "all methods": {"on_each_member's_sign": {"agree": 3, "disagree": 0}, "on_each_pair's_order": {"agree": 3, "disagree": 0}}, "HSE06 against r²SCAN": {"on_each_member's_sign": {"agree": 3, "disagree": 0}, "on_each_pair's_order": {"agree": 3, "disagree": 0}, "mean_difference": -0.0233, "mean_absolute_difference_as_percent_of_the_mean_size": 0.0, "mean_absolute_difference_in_changes_between_members_as_percent_of_their_mean_size": 1.6}, "PBEsol against r²SCAN": {"on_each_member's_sign": {"agree": 3, "disagree": 0}, "on_each_pair's_order": {"agree": 3, "disagree": 0}, "mean_difference": 0.0367, "mean_absolute_difference_as_percent_of_the_mean_size": 0.0, "mean_absolute_difference_in_changes_between_members_as_percent_of_their_mean_size": 1.6}}}, {"quantity": "shift from free benzaldehyde's O bonded to C, in eV", "methods_and_checks": ["Plane-wave PAW DFT in VASP 6.6.1, as the difference of total energies with and without a core hole, corrected on a surface for the hole's periodic images. Each functional takes the same structure, which r²SCAN+rVV10 in our DFT code relaxed, mostly from a learned potential's proposal. Each element's binding energies are tied to one measured line, so the functionals' agreement on their size shows little, and it's their changes between members that test them. The runs have a frozen core, and on our test molecules r²SCAN's 2p shifts of Al, Si, P and S were on average 6 to 7% larger than all-electron PySCF's, by up to 0.6 eV, and some metals' were off by as large a share or more. A small shift whose initial- and final-state parts nearly cancel can be off by a larger one. A member with unlike atoms of an element gives the sort that its note names. Unless the quantity names an element, that atom can be of another element from one member to the next, as the one that binds comes first. Outside metals each face has its own zero, its vacuum level, so a change of binding energy between faces includes that of their potentials, and spectra wouldn't show it as it stands. Members can differ in their site and coverage, and their own records have the known errors."], "members": [{"member": "amorphous SiO₂ with 4.1 Si–CH₃ per nm²", "note": "1s of O in benzaldehyde (which has no bond to the surface), bonded to C; counted from free benzaldehyde's O bonded to C; its sort is unchecked against measurements", "r²SCAN": -1.1, "HSE06": -1.14, "PBEsol": -1.16}, {"member": "amorphous SiO₂ with 4.1 OH per nm²", "note": "1s of O in benzaldehyde (which has no bond to the surface), bonded to C; counted from free benzaldehyde's O bonded to C; its sort is unchecked against measurements", "r²SCAN": 0.63, "HSE06": 0.59, "PBEsol": 0.6}, {"member": "dried amorphous SiO₂, with strained, exposed Si and 1.4 free OH per nm²", "note": "1s of O in benzaldehyde, bonded to C, and to Si of the surface; counted from free benzaldehyde's O bonded to C; its sort is unchecked against measurements", "r²SCAN": 1.95, "HSE06": 1.96, "PBEsol": 1.86}], "agreement": {"margin": 0.1, "all methods": {"on_each_member's_sign": {"agree": 3, "disagree": 0}, "on_each_pair's_order": {"agree": 3, "disagree": 0}}, "HSE06 against r²SCAN": {"on_each_member's_sign": {"agree": 3, "disagree": 0}, "on_each_pair's_order": {"agree": 3, "disagree": 0}, "mean_difference": -0.0233, "mean_absolute_difference_as_percent_of_the_mean_size": 2.4, "mean_absolute_difference_in_changes_between_members_as_percent_of_their_mean_size": 1.6}, "PBEsol against r²SCAN": {"on_each_member's_sign": {"agree": 3, "disagree": 0}, "on_each_pair's_order": {"agree": 3, "disagree": 0}, "mean_difference": -0.06, "mean_absolute_difference_as_percent_of_the_mean_size": 4.9, "mean_absolute_difference_in_changes_between_members_as_percent_of_their_mean_size": 2.0}}}, {"quantity": "C 1s binding energy from the clean face's vacuum level, in eV", "methods_and_checks": ["Plane-wave PAW DFT in VASP 6.6.1, as the difference of total energies with and without a core hole, corrected on a surface for the hole's periodic images. Each functional takes the same structure, which r²SCAN+rVV10 in our DFT code relaxed, mostly from a learned potential's proposal. Each element's binding energies are tied to one measured line, so the functionals' agreement on their size shows little, and it's their changes between members that test them. The runs have a frozen core, and on our test molecules r²SCAN's 2p shifts of Al, Si, P and S were on average 6 to 7% larger than all-electron PySCF's, by up to 0.6 eV, and some metals' were off by as large a share or more. A small shift whose initial- and final-state parts nearly cancel can be off by a larger one. A member with unlike atoms of an element gives the sort that its note names. Unless the quantity names an element, that atom can be of another element from one member to the next, as the one that binds comes first. Outside metals each face has its own zero, its vacuum level, so a change of binding energy between faces includes that of their potentials, and spectra wouldn't show it as it stands. Members can differ in their site and coverage, and their own records have the known errors."], "members": [{"member": "amorphous SiO₂ with 4.1 Si–CH₃ per nm²", "note": "1s of C in benzaldehyde (which has no bond to the surface), bonded to H, O and C; its sort is unchecked against measurements", "r²SCAN": 291.82, "HSE06": 292.01, "PBEsol": 291.7}, {"member": "amorphous SiO₂ with 4.1 OH per nm²", "note": "1s of C in benzaldehyde (which has no bond to the surface), bonded to H, O and C; its sort is unchecked against measurements", "r²SCAN": 293.22, "HSE06": 293.44, "PBEsol": 293.1}, {"member": "dried amorphous SiO₂, with strained, exposed Si and 1.4 free OH per nm²", "note": "1s of C in benzaldehyde, bonded to H, O and C; its own record has a doubt; its sort is unchecked against measurements. Its energy was slow to settle, probably as electrons drifted into a level that the hole pulls down, so every functional's value may include some or all of that transfer.", "HSE06": 294.04, "PBEsol": 293.51}]}, {"quantity": "shift from free benzaldehyde's C bonded to H, O and C, in eV", "methods_and_checks": ["Plane-wave PAW DFT in VASP 6.6.1, as the difference of total energies with and without a core hole, corrected on a surface for the hole's periodic images. Each functional takes the same structure, which r²SCAN+rVV10 in our DFT code relaxed, mostly from a learned potential's proposal. Each element's binding energies are tied to one measured line, so the functionals' agreement on their size shows little, and it's their changes between members that test them. The runs have a frozen core, and on our test molecules r²SCAN's 2p shifts of Al, Si, P and S were on average 6 to 7% larger than all-electron PySCF's, by up to 0.6 eV, and some metals' were off by as large a share or more. A small shift whose initial- and final-state parts nearly cancel can be off by a larger one. A member with unlike atoms of an element gives the sort that its note names. Unless the quantity names an element, that atom can be of another element from one member to the next, as the one that binds comes first. Outside metals each face has its own zero, its vacuum level, so a change of binding energy between faces includes that of their potentials, and spectra wouldn't show it as it stands. Members can differ in their site and coverage, and their own records have the known errors."], "members": [{"member": "amorphous SiO₂ with 4.1 Si–CH₃ per nm²", "note": "1s of C in benzaldehyde (which has no bond to the surface), bonded to H, O and C; counted from free benzaldehyde's C bonded to H, O and C; its sort is unchecked against measurements", "r²SCAN": -1.21, "HSE06": -1.23, "PBEsol": -1.28}, {"member": "amorphous SiO₂ with 4.1 OH per nm²", "note": "1s of C in benzaldehyde (which has no bond to the surface), bonded to H, O and C; counted from free benzaldehyde's C bonded to H, O and C; its sort is unchecked against measurements", "r²SCAN": 0.19, "HSE06": 0.2, "PBEsol": 0.12}, {"member": "dried amorphous SiO₂, with strained, exposed Si and 1.4 free OH per nm²", "note": "1s of C in benzaldehyde, bonded to H, O and C; counted from free benzaldehyde's C bonded to H, O and C; its own record has a doubt; its sort is unchecked against measurements. Its energy was slow to settle, probably as electrons drifted into a level that the hole pulls down, so every functional's value may include some or all of that transfer.", "HSE06": 0.8, "PBEsol": 0.53}]}, {"quantity": "shift from free benzaldehyde's C bonded to H and 2 C, in eV", "methods_and_checks": ["Plane-wave PAW DFT in VASP 6.6.1, as the difference of total energies with and without a core hole, corrected on a surface for the hole's periodic images. Each functional takes the same structure, which r²SCAN+rVV10 in our DFT code relaxed, mostly from a learned potential's proposal. Each element's binding energies are tied to one measured line, so the functionals' agreement on their size shows little, and it's their changes between members that test them. The runs have a frozen core, and on our test molecules r²SCAN's 2p shifts of Al, Si, P and S were on average 6 to 7% larger than all-electron PySCF's, by up to 0.6 eV, and some metals' were off by as large a share or more. A small shift whose initial- and final-state parts nearly cancel can be off by a larger one. A member with unlike atoms of an element gives the sort that its note names. Unless the quantity names an element, that atom can be of another element from one member to the next, as the one that binds comes first. Outside metals each face has its own zero, its vacuum level, so a change of binding energy between faces includes that of their potentials, and spectra wouldn't show it as it stands. Members can differ in their site and coverage, and their own records have the known errors."], "members": [{"member": "amorphous SiO₂ with 4.1 Si–CH₃ per nm²", "note": "1s of C in benzaldehyde (which has no bond to the surface), bonded to H and 2 C; counted from free benzaldehyde's C bonded to H and 2 C (the one at 290.63 eV in r²SCAN, 1.38 and 1.40 Å from its heavy neighbours); its sort is unchecked against measurements. Of its like atoms that share a line, only the one with the hole gives the shift. They differ in the gas, so a step to another member can include a change of atom.", "r²SCAN": -0.96, "HSE06": -0.98, "PBEsol": -1.02}, {"member": "amorphous SiO₂ with 4.1 OH per nm²", "note": "1s of C in benzaldehyde (which has no bond to the surface), bonded to H and 2 C; counted from free benzaldehyde's C bonded to H and 2 C (the mean of 5 such atoms, at 290.73 eV in r²SCAN, which lie from 290.63 to 290.79); its sort is unchecked against measurements", "r²SCAN": -0.5, "HSE06": -0.5, "PBEsol": -0.56}, {"member": "dried amorphous SiO₂, with strained, exposed Si and 1.4 free OH per nm²", "note": "1s of C in benzaldehyde, bonded to H and 2 C; counted from free benzaldehyde's C bonded to H and 2 C (the mean of 5 such atoms, at 290.73 eV in r²SCAN, which lie from 290.63 to 290.79); its own record has a doubt; its sort is unchecked against measurements. Its energy was slow to settle, probably as electrons drifted into a level that the hole pulls down, so every functional's value may include some or all of that transfer.", "HSE06": 0.56, "PBEsol": 0.4}]}, {"quantity": "shift from free benzaldehyde's C bonded to 3 C, in eV", "methods_and_checks": ["Plane-wave PAW DFT in VASP 6.6.1, as the difference of total energies with and without a core hole, corrected on a surface for the hole's periodic images. Each functional takes the same structure, which r²SCAN+rVV10 in our DFT code relaxed, mostly from a learned potential's proposal. Each element's binding energies are tied to one measured line, so the functionals' agreement on their size shows little, and it's their changes between members that test them. The runs have a frozen core, and on our test molecules r²SCAN's 2p shifts of Al, Si, P and S were on average 6 to 7% larger than all-electron PySCF's, by up to 0.6 eV, and some metals' were off by as large a share or more. A small shift whose initial- and final-state parts nearly cancel can be off by a larger one. A member with unlike atoms of an element gives the sort that its note names. Unless the quantity names an element, that atom can be of another element from one member to the next, as the one that binds comes first. Outside metals each face has its own zero, its vacuum level, so a change of binding energy between faces includes that of their potentials, and spectra wouldn't show it as it stands. Members can differ in their site and coverage, and their own records have the known errors."], "members": [{"member": "amorphous SiO₂ with 4.1 Si–CH₃ per nm²", "note": "1s of C in benzaldehyde (which has no bond to the surface), bonded to 3 C; counted from free benzaldehyde's C bonded to 3 C; its sort is unchecked against measurements", "r²SCAN": -1.07, "HSE06": -1.09, "PBEsol": -1.12}, {"member": "amorphous SiO₂ with 4.1 OH per nm²", "note": "1s of C in benzaldehyde (which has no bond to the surface), bonded to 3 C; counted from free benzaldehyde's C bonded to 3 C; its sort is unchecked against measurements", "r²SCAN": -0.05, "HSE06": -0.08, "PBEsol": -0.1}, {"member": "dried amorphous SiO₂, with strained, exposed Si and 1.4 free OH per nm²", "note": "1s of C in benzaldehyde, bonded to 3 C; counted from free benzaldehyde's C bonded to 3 C; its sort is unchecked against measurements", "r²SCAN": 0.83, "HSE06": 0.85, "PBEsol": 0.73}], "agreement": {"margin": 0.1, "all methods": {"on_each_member's_sign": {"agree": 2, "disagree": 0, "too_close_to_tell": 1}, "on_each_pair's_order": {"agree": 3, "disagree": 0}}, "HSE06 against r²SCAN": {"on_each_member's_sign": {"agree": 2, "disagree": 0, "too_close_to_tell": 1}, "on_each_pair's_order": {"agree": 3, "disagree": 0}, "mean_difference": -0.01, "mean_absolute_difference_as_percent_of_the_mean_size": 3.6, "mean_absolute_difference_in_changes_between_members_as_percent_of_their_mean_size": 2.6}, "PBEsol against r²SCAN": {"on_each_member's_sign": {"agree": 2, "disagree": 0, "too_close_to_tell": 1}, "on_each_pair's_order": {"agree": 3, "disagree": 0}, "mean_difference": -0.0667, "mean_absolute_difference_as_percent_of_the_mean_size": 10.3, "mean_absolute_difference_in_changes_between_members_as_percent_of_their_mean_size": 2.6}}}]}